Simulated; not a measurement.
{"formula": "CsGaCl4", "space_group": "Pnma", "property": "relaxed structure and formation energy", "method": {"name": "r²SCAN+rVV10", "program": "dft", "known_error": "On compounds with a large volume per atom in our tests, it missed measured formation enthalpies by 0.06 eV per atom and volumes by 1.7% on average. Its competing phases and elements may have used one too. Put on one zero, their energies agreed within 0.13 meV per atom in nine of ten, but about one magnetic run in fifty ended in another state."}, "notes": ["A learned potential took the relaxation's first steps, and DFT finished it. No distortion of lower symmetry was looked for, except any that an order of spins or orbitals brings, so the crystal may be unstable against one.", "The hull is built from a list of measured and predicted phases of these elements, in the same method. Most of those were relaxed by a learned potential and then loosely by DFT, which in a few left the potential's cell as it was.", "A label such as Cl1 counts that element's sites, in the structure's order.", "The formation energy is relative to bcc Cs, α-Ga and Cl₂ molecules.", "The gap of a halide in r²SCAN+rVV10 is typically 25 to 35% too narrow, by our tests."], "caution": "Some of these results are doubtful; see the notes after them.", "structure": {"cell": {"a": 11.607, "b": 7.006, "c": 9.259}, "sites": [["Cs", "4c", 0.1796, 0.25, 0.1707], ["Ga", "4c", 0.0741, 0.25, 0.6927], ["Cl", "4c", 0.2262, 0.25, 0.555], ["Cl", "4c", 0.4136, 0.25, 0.9283], ["Cl", "8d", 0.0835, 0.0002, 0.8334]], "relaxed_in": "r²SCAN+rVV10", "before_relaxation": {"source": "a measured one from the Crystallography Open Database", "space_group": "Pnma", "cell": {"a": 11.61, "b": 7.064, "c": 9.339}, "sites": [["Cs", "4c", 0.1802, 0.25, 0.1661], ["Ga", "4c", 0.0713, 0.25, 0.6929], ["Cl", "4c", 0.2164, 0.25, 0.5492], ["Cl", "4c", 0.4064, 0.25, 0.9137], ["Cl", "8d", 0.0841, 0.0026, 0.8305]]}}, "values": {"formation_energy_eV_per_atom": -1.846, "energy_above_hull_meV_per_atom": 0, "cohesive_energy_eV_per_atom": 3.36, "band_gap_eV": 5.23, "gap_is_direct": true, "least_direct_gap_eV": 5.23, "density_g_per_cm3": 3.04, "volume_Å3_per_atom": 31.37, "magnetic_order": "none", "dimensions_of_bonding": 3, "is_polar": false, "nearest_neighbours_Å": {"Ga–Cl": 2.17, "Cs–Cl": 3.52}, "neighbours": {"Cs": "10 Cl at 3.52 to 3.82 Å [2 more Cl at 4.37 Å]", "Ga": "4 Cl (1 at 2.17 and 3 at 2.18 Å) [GaCl₄ tetrahedron, angles 106 to 113°]", "Cl1": "1 Ga at 2.18 Å and 3 Cs (1 at 3.60 and 2 at 3.82 Å)", "Cl2": "1 Ga at 2.17 Å and 1 Cs at 3.52 Å", "Cl3": "1 Ga at 2.18 Å and 3 Cs (1 at 3.52, 1 at 3.59 and 1 at 3.75 Å)"}, "lowest_mixture_of_other_formulas": [{"formula": "Cs3Ga2Cl9", "space_group": "R-3c", "share_of_atoms": 0.778, "formation_energy_eV_per_atom": -1.889, "structure_is_by_analogy": true}, {"formula": "GaCl3", "space_group": "P2_1/c", "share_of_atoms": 0.222, "formation_energy_eV_per_atom": -1.366, "structure_is_by_analogy": true}], "energy_above_that_mixture_meV_per_atom": -73}, "measured": ["Measured at an unlisted temperature: a = 11.610 Å, b = 7.064 Å and c = 9.339 Å (Zeitschrift für Naturforschung A 39, 1204, 1984; COD 7221990). The relaxed volume is 1.7% smaller. In the measured cell, the relaxed fractional coordinates put every atom within 0.16 Å of its measured place.", "Measured: volume 32.73 Å³/atom (diffraction)."], "notes_on_the_results": {"notes": ["The GaCl₃ in the mixture lies 5 meV per atom below a measured form, which is in space group C2/m (COD 8103997).", "Another structure of this formula, one built by analogy with a form of KGaCl₄, in space group P2_1/c, is level with the crystal, and has nearly the same volume.", "No moments survive from a start with parallel spins.", "The band gap is direct, at Γ."]}, "run_times": {"relaxation_and_ground_state": ["The learned potential PET-MAD, first guess at the structure, which DFT may not use (24 atoms): 21 s on 4 vCPUs (AMD EPYC).", "r²SCAN+rVV10 single point (24 atoms, 12 k-points, spin-polarised): 31 s on 4 vCPUs (AMD EPYC).", "r²SCAN+rVV10 single point (24 atoms, 48 k-points): 10 s on 16 vCPUs (AMD EPYC).", "r²SCAN+rVV10 relaxation (24 atoms, 12 k-points, 7 steps): 16 s on 16 vCPUs (AMD EPYC).", "r²SCAN+rVV10 single point with band energies, 2 runs (24 atoms, 18 k-points): 13 s (bands at 4 k-points) and 17 s (bands at 44 k-points) on 16 vCPUs (AMD EPYC).", "Together these used 18 vCPU-minutes."]}}